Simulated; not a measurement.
{"formula": "EuAuSn", "space_group": "Imm2", "property": "altermagnetism and spin splitting", "method": {"name": "r²SCAN", "program": "dft", "known_error": "Its classing of a given order agreed with a second analysis for all 137 antiferromagnets in our tests, so it is as sure as the calculated order and structure."}, "notes": ["The values leave out spin–orbit coupling.", "The remaining notes are on the crystal's structure and ground state.", "r²SCAN puts Eu's filled 4f levels too high, which narrows the gap of a compound of divalent Eu or closes it, and its volume can be 5% too small.", "r²SCAN can choose the wrong magnetic order in a metal."], "caution": "The crystal's structure or ground state is in some doubt; see the notes after the results.", "structure": {"cell": {"a": 4.807, "b": 38.324, "c": 8.234}, "sites": [["Eu", "2a", 0, 0, 0], ["Eu", "2b", 0, 0.5, 0.0838], ["Eu", "4d", 0, 0.0986, 0.0744], ["Eu", "4d", 0, 0.1999, 0.0038], ["Eu", "4d", 0, 0.3004, 0.0806], ["Eu", "4d", 0, 0.3989, 0.0092], ["Au", "4d", 0, 0.0448, 0.375], ["Au", "4d", 0, 0.1406, 0.7083], ["Au", "4d", 0, 0.2559, 0.7079], ["Au", "4d", 0, 0.3448, 0.7089], ["Au", "4d", 0, 0.4402, 0.3767], ["Sn", "4d", 0, 0.0593, 0.7043], ["Sn", "4d", 0, 0.1601, 0.3777], ["Sn", "4d", 0, 0.2397, 0.3767], ["Sn", "4d", 0, 0.3591, 0.3799], ["Sn", "4d", 0, 0.4605, 0.7066]], "relaxed_in": "r²SCAN", "starting_structure": "a measured one from the Crystallography Open Database"}, "values": {"is_altermagnet": false, "largest_spin_moment_within_a_sphere_μB": 6.85}, "ground_state": {"method": "r²SCAN", "program": "dft", "energy_above_hull_meV_per_atom": 0, "magnetic_order": "antiferromagnetic", "kind_of_order_is_decided_in_this_method": false}, "notes_on_the_results": {"notes": ["In the calculated order, spins are parallel out to 3.93 Å, and opposed in half of the Eu1–Eu2 pairs at 4.19 Å and in half of the Eu4–Eu5 pairs at 4.23 Å. An element's sites are numbered as they come in the structure. The real crystal's pattern can be another.", "It isn't an altermagnet, since a translation takes one spin's atoms to the other's, which makes the two spins' bands the same at every k-point. None of the orders that were searched is one.", "The remaining notes are on the crystal's structure and ground state.", "The magnetic order is undecided, since the lowest states are too close to rank with confidence.", "Spin–orbit coupling takes the ground state's density of states at the Fermi level from 0.50 to 0.91 per eV per atom. So large a change may come from a sharp peak, and is then unreliable."]}}